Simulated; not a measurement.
{"formula": "ErPdSb", "space_group": "F-43m", "property": "relaxed structure and ground state", "method": {"name": "RPBE", "program": "our DFT code", "in_general": "The crystal is relaxed with density functional theory in our DFT code, a plane-wave PAW code, using RPBE, a GGA functional, with spin. DFT starts from a learned potential's guess (PET-MAD or PET-OMat) where that lies near the starting structure, and from the starting structure too where the guess goes far. A few collinear magnetic orders are tried wherever a moment survives, and the relaxation keeps the starting symmetry unless such an order lowers it. All this is at 0 K, for perfectly ordered crystals, without zero-point energy, spin–orbit coupling, a Hubbard U or long-range dispersion forces.", "caveats": ["Holding 4f in the core can leave false steps in formation energy against La and Lu, which keep it in the valence. We haven't measured them in RPBE. A frozen 4f shell overstates the lanthanides' contraction. In our r²SCAN tests against measured cells, insulators' volumes were typically 2% too large with Pr or Nd and 1 to 2% too small with Dy to Tm, against 0.5% too large with Y, La or Lu.", "Our PAW files hold the 4f electrons of Er in the core, as those of a trivalent ion, so its 4f moments and levels are left out unless a method treats that shell by name."]}, "notes": ["Er is calculated as trivalent, with its 4f electrons held in the core, so their moment and levels are left out. Its PAW file is pslibrary's, regenerated by Quantum ESPRESSO 7.5's atomic code with an added f projector that was set by agreement with VASP.", "Holding 4f in the core can leave false steps in formation energy against La and Lu, which keep it in the valence. We haven't measured them in RPBE. A frozen 4f shell overstates the lanthanides' contraction. In our r²SCAN tests against measured cells, insulators' volumes were typically 2% too large with Pr or Nd and 1 to 2% too small with Dy to Tm, against 0.5% too large with Y, La or Lu."], "structure": {"cell": {"a": 6.622}, "sites": [["Er", "4a", 0, 0, 0], ["Pd", "4c", 0.25, 0.25, 0.25], ["Sb", "4b", 0.5, 0.5, 0.5]], "relaxed_in": "RPBE", "starting_structure": "a calculated one from the Materials Project", "before_relaxation": {"space_group": "F-43m", "cell": {"a": 6.524}, "sites": [["Er", "4a", 0, 0, 0], ["Pd", "4c", 0.25, 0.25, 0.25], ["Sb", "4b", 0.5, 0.5, 0.5]]}}, "values": {"volume_Å3_per_atom": 24.2, "density_g_per_cm3": 9.04, "formation_energy_eV_per_atom": -1.085, "band_gap_eV": 0.21, "least_direct_gap_eV": 0.59, "magnetic_order_without_4f_moments": "none"}, "notes_on_the_results": {"notes": ["Relaxed ErPdSb: space group F-43m, 3 atoms in the primitive cell, 24.20 Å³ per atom, 9.04 g/cm³", "Neighbours: Er has 4 Pd at 2.87 Å and 6 Sb at 3.31 Å. Pd has 4 Sb at 2.87 Å and 4 Er at 2.87 Å. Sb has 4 Pd at 2.87 Å and 6 Er at 3.31 Å.", "Formation energy: −1.085 eV per atom, from hcp Er (space group P6_3/mmc), fcc Pd (space group Fm-3m, ferromagnetic in RPBE, unlike the real metal) and rhombohedral Sb (space group R-3m).", "Magnetism: no moments survive from a start with parallel spins. Er's 4f moment is left out, since its 4f electrons are held in the core.", "Band gap (RPBE): 0.21 eV, indirect, from Γ to X. The least direct gap is 0.59 eV, at Γ."]}, "run_times": {"this_calculation": ["Our DFT code, RPBE single point, 4 runs (3 atoms): from 2 s (6×6×6 k-mesh, light settings) to 4 s (5×5×5 k-mesh, spin-polarised) on 4 vCPUs (Intel Xeon), summing to 12 s.", "Our DFT code, RPBE relaxation (3 atoms, 7×7×7 k-mesh, 5 steps): 13 s on 4 vCPUs (Intel Xeon).", "Our DFT code, RPBE single point with band energies, 2 runs (3 atoms, 7×7×7 k-mesh): 4 s (bands at 8 k-points) and 6 s (bands at 72 k-points) on 4 vCPUs (Intel Xeon).", "Together these used 2.3 vCPU-minutes."]}}